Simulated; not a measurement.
{"formula": "SrSnSi3O9", "space_group": "P-6c2", "property": "piezoelectric response", "method": {"name": "r²SCAN, from the Berry phases and stresses of strained cells, the Born charges and the vibrations at Γ, at 0 K", "program": "dft", "known_error": "In our tests of r²SCAN on three crystals like wurtzite, d₃₃ was 2 to 20% from the measured one, and a soft crystal's coefficients, or those whose electrons' and atoms' parts largely cancel, can be much further off."}, "notes": ["The coefficients are the independent ones of one domain, in Voigt's notation, with x along a and y in the plane of a and b. e is for a held strain, and d for a free crystal. Both change sign in the inverted crystal.", "The values leave out spin–orbit coupling.", "The remaining notes are on the crystal's structure and ground state.", "The gap in r²SCAN is typically 20 to 30% too narrow, by our tests."], "structure": {"cell": {"a": 6.614, "c": 9.902}, "sites": [["Sr", "2a", 0, 0, 0], ["Sn", "2c", "1/3", "2/3", 0], ["Si", "6k", 0.4379, 0.0497, 0.25], ["O", "6k", 0.4157, 0.2852, 0.25], ["O", "12l", 0.0873, 0.3969, 0.1135]], "relaxed_in": "r²SCAN", "starting_structure": "a guess, made by putting other elements into another crystal's structure, and relaxing or resizing it with learned potentials"}, "values": {"largest_longitudinal_e_C_per_m2": 0.11, "largest_longitudinal_d_pC_per_N": 1.0, "largest_shear_d_pC_per_N": 2.0, "size_of_hydrostatic_d_pC_per_N": 0.0, "largest_longitudinal_g_mV_m_per_N": 15.5, "largest_thickness_coupling_k2_percent": 0.1, "largest_shear_thickness_coupling_k2_percent": 0.3, "largest_clamped_film_e31f_C_per_m2": 0.15, "largest_harvesting_figure_GPa": 0.37, "e_C_per_m2": {"e22": 0.11}, "d_pC_per_N": {"d22": 1.0}, "elastic_constants_GPa": {"C11": 184, "C12": 72.9, "C13": 88.3, "C33": 219, "C44": 53.9}}, "ground_state": {"method": "r²SCAN", "program": "dft", "energy_above_hull_meV_per_atom": 0, "magnetic_order": "none"}, "notes_on_the_results": {"notes": ["The longitudinal e is largest in size along the lattice's [1 −1 0], at +0.11 C/m². Of that, +0.03 comes from the electrons with the atoms held, and +0.08 from the atoms' shifts, to which the vibration at 125 cm⁻¹ (77% Sr and 12% O, by kinetic energy) gives +0.22.", "A plate's most nearly longitudinal thickness vibration has a coupling k² of up to 0.1%, with the plate's normal along the lattice's [1 −1 0]. Along it, the static permittivity with the cell held is 7.2, and the stiffness against stretching is 184 GPa. A shear thickness vibration's k² is up to 0.3%, with the normal along a. Its motion is along (x, y, z) = (0.00, 1.00, 0.00), with an e of 0.11 C/m² in size and a stiffness at zero field of 55.6 GPa. The static permittivity along that normal is 7.2.", "In a film that its substrate holds in the plane, the transverse coefficient e₃₁,f, which is the charge on its faces for a stretch in the plane, is up to 0.15 C/m² in size, with the film's normal along the lattice's [1 −1 0]. With that normal, e₃₁,f is −0.15 C/m² for a stretch along (x, y, z) = (0.50, 0.87, 0.00), against −0.05 for one across that. Of the −0.15, −0.04 comes from the electrons with the atoms held, and −0.11 from the atoms' shifts, to which the vibration at 125 cm⁻¹ (77% Sr and 12% O, by kinetic energy) gives −0.30. The harvesting figure e₃₁,f²/ε is up to 0.37 GPa, with the normal along the lattice's [1 −1 0], where the film's relative permittivity is 7.2.", "In size, the largest longitudinal d is 1.0 pC/N, along the lattice's [1 −1 0]. The largest voltage coefficient g of a plate with electrodes on its faces, which is d over the free crystal's permittivity, both along its normal, is 15.5 mV m/N, along the lattice's [1 −1 0]. The largest shear coefficient of any cut is 2.0 pC/N in size, with the field along a, and the shear in a plane that contains the field. The crystal isn't polar, so an equal pressure on all sides gives no polarisation."]}, "run_times": {"this_property": ["r²SCAN DFPT Γ-point phonons, permittivity and Born charges with their ground state (28 atoms, 48 k-points, further k-points of its own for the field's response): 81 s on 16 vCPUs (AMD EPYC).", "r²SCAN single point with Berry-phase polarisation, 5 runs (28 atoms, 48 k-points): 19 to 34 s each on 4 vCPUs (AMD EPYC), summing to 2.1 min.", "Together these used 30 vCPU-minutes."]}}